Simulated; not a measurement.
{"formula": "GdIn", "space_group": "Pmmm", "property": "electric field gradients and quadrupole couplings", "method": {"name": "r²SCAN", "program": "dft", "known_error": "In our tests on 74 crystals, none a known magnet or with a U, 83 quadrupole couplings lay typically 10% from the measured ones, but small ones can be far off, and in four salts with nearly degenerate d orbitals Fe's Mössbauer splittings were mostly 1.6 to 3 times too large."}, "notes": ["The gradients are for atoms at rest. Vzz is the tensor's principal value of largest size. A coupling is the size of eQVzz/h, for the isotope's tabulated quadrupole moment Q (Stone, IAEA, INDC(NDS)-0833, 2021).", "Spin–orbit coupling is left out, which can move the gradients at and beside Gd and In. In our tests it moved some heavy elements' by next to nothing, and Bi's in Bi₂Se₃ by over half.", "The gradient at Gd is less sure than the known error says: in our tests on three metals, Gd's was 0.4 to 1.6 times the measured one.", "The gradients are those of the magnetic state, whose order, uneven filling of the orbitals or slight distortion can give a site a gradient or an asymmetry that the structure's symmetry forbids. Where it makes a site's atoms differ, the largest is given. An NQR line leaves out the hyperfine field of that order, which would split it.", "The remaining notes are on the crystal's structure and ground state.", "r²SCAN can choose the wrong magnetic order in a metal."], "caution": "Some of these results are doubtful; see the notes after them.", "structure": {"cell": {"a": 3.412, "b": 3.481, "c": 4.53}, "sites": [["Gd", "1a", 0, 0, 0], ["In", "1h", 0.5, 0.5, 0.5]], "relaxed_in": "r²SCAN", "starting_structure": "a calculated one from the Materials Project"}, "values": {"sites": {"Gd": {"Vzz_1e21_V_per_m2": 1.0, "asymmetry": 0.96, "isotope": "155Gd", "quadrupole_coupling_size_MHz": 30.6, "highest_NQR_line_MHz": 17.5}, "In": {"Vzz_1e21_V_per_m2": -15.0, "asymmetry": 0.0, "Vzz_axis": "along c", "isotope": "115In", "quadrupole_coupling_size_MHz": 280, "highest_NQR_line_MHz": 46.6}}}, "ground_state": {"method": "r²SCAN", "program": "dft", "energy_above_hull_meV_per_atom": 0, "magnetic_order": "antiferromagnetic"}, "notes_on_the_results": {"notes": ["By Löwdin's projections, In's p orbital along the axis of Vzz holds 0.90 electrons, and the two across it 0.68 each on average. These counts move charge from anions to cations, so they compare only between sites with like neighbours, and to about 0.03 electron. In our tests such counts followed large changes of a gradient, but not always those of about 10%.", "At Gd, a coarser mesh of k-points may change the gradient by up to a quarter, or by 0.04 × 10²¹ V/m² where it is small.", "Where the asymmetry is near 1, Vzz's sign and axis say little.", "The remaining notes are on the crystal's structure and ground state.", "The crystal's structure is within 0.1 Å of space group P4/mmm.", "The crystal's relaxation began in space group P4/mmm with 2 atoms in the primitive cell, and didn't keep that symmetry."]}, "run_times": {"this_property": ["r²SCAN single point with electric field gradients, 2 runs (4 atoms, spin-polarised): 45 s (3,672 k-points) and 98 s (9,504 k-points) on 16 vCPUs (AMD EPYC).", "r²SCAN single point (4 atoms, 1,960 k-points, spin-polarised): 33 s on 16 vCPUs (AMD EPYC).", "Together these used 47 vCPU-minutes."]}}